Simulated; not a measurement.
{"molecule": "TaCl(NMe2)", "what": "How chloro(dimethylamido)tantalum ionises, takes up an electron and breaks into ions, in the gas", "formula": "C2H6ClNTa", "ligands": {"NMe2": "dimethylamido"}, "about": "Each species is calculated as one molecule in vacuum, in its lowest form found. Molecules are chosen to fill series, and some have never been made.", "series": ["The ions of MCl(NMe2), in the gas", "The ions of TaClX, in the gas", "The ions of TaClₙ(NMe2), in the gas", "The ions of TaCl₂₋ₙ(NMe2)ₙ, in the gas", "Ions by the loss of Cl from MCl(NMe2), in the gas", "Ions by the loss of Cl from TaClX, in the gas", "Ions by the loss of Cl from TaClₙ(NMe2), in the gas", "Ions by the loss of NMe2 from MCl(NMe2), in the gas", "Ions by the loss of X from TaClX, in the gas", "Ions by the loss of NMe2 from TaClₙ(NMe2), in the gas"], "method": {"program": "PySCF 2.15.1, with density fitting. Our own code converges most of its orbitals, by direct minimisation, moves the atoms, and does some of its sums in a faster order.", "structures": "Relaxed in ωB97X-D3(BJ) and def2-TZVP (def2-SVP on C and H past 12 atoms), with core potentials beyond Kr, and with diffuse s and p functions for an anion. Differences of its forces gave the harmonic vibrations. Hirshfeld's charges and spins rest on spherical, spin-restricted Hartree–Fock atoms in their ground configurations, with fractional fillings.", "search": "A neutral's shapes, conformers and spins were searched with the learned potential OrbMol-v2, and then with DFT. Each ion was relaxed in its likely spins, first in def2-SVP, from the neutral's structure, from forms that the potential proposed and, with up to 8 atoms, from stretched and bent ones. NMe2⁺ also started with a hydrogen moved on to the radical's N, O or S. An ion is given in the lowest form that any start reached, even if its bonds changed. Other isomers weren't searched for, and may lie lower.", "energies": "Differences of single points on those structures, with all electrons and scalar relativity (X2C), in x2c-TZVPPall with diffuse s, p and d functions (on H, x2c-TZVPall with a diffuse s). Each electronic state is the lowest found in ωB97X-D3(BJ), and the other methods start from it. Open shells are unrestricted, and so is a singlet where that was found to lower it. The main method is ωB97M-V, whose VV10 term is added after convergence, and B2GP-PLYP is a double hybrid. Each species has the spin that is lowest in ωB97M-V, unless all three other functionals put another lower. PBE0, and r²SCAN more so, tend to spread a hole or an extra electron too widely, which makes such ions too stable. An anion counts only if it holds its electron, in ωB97M-V and at its own structure, since the energy of one that doesn't depends on the basis.", "CCSD(T)": "On BHandHLYP's determinant of the same state, in x2c-QZVPPall with diffuse s to f functions (on H, x2c-TZVPPall with diffuse s and p). The empty orbitals are cut to the natural ones with fillings over about 10⁻⁴, and MP2 adds the rest. The valence is correlated, with the outer core of groups 1 to 12 and the filled d shell of groups 13 and 14. It isn't extrapolated to a complete basis.", "shared_terms": "Every method's value includes the same spin–orbit shift, from two-component X2C with Boettger's screening, in a split-valence basis, with 30% exact and 70% non-collinear Slater exchange, whose spin part is scaled where a transition metal's spin would otherwise change. In tests that scaling itself lowered a state by up to 0.14 eV (2% of an ionisation energy), and which states had it isn't recorded. The shift can also miss much of a degenerate level's lowering, which matters most in small radicals of heavy metals. Adiabatic values and thresholds are for 0 K, with the same unscaled zero-point energies. Vertical ones have none. An affinity is positive where the anion lies below the neutral.", "neutrals_whose_search_was_refined_in_PBE0-D3(BJ)_in_dft": ["Ta(NMe2)", "TaCl", "NMe2"]}, "checks_against_measurements": ["On 24 measured vertical ionisation energies of transition metals' compounds (d⁰ and d¹⁰ halides and oxides, metallocenes and two carbonyls), ωB97M-V is off by a mean of 0.22 eV (2.3%), which passes the limit of 5% that was set beforehand, as do its trends. It had no case like this one, so this counts as unchecked.", "On 23 measured adiabatic ionisation energies of transition metals' compounds (small oxides, carbonyls, Cp compounds and three monofluorides), ωB97M-V is off by a mean of 0.22 eV (2.9%), which passes the limit of 5% that was set beforehand, as do its trends. It had no case like this one, so this counts as unchecked.", "On 36 measured adiabatic electron affinities of transition metals' compounds (mostly oxides and carbonyls, with only two halides), ωB97M-V is off by a mean of 0.20 eV (9.8%), which passes the limit of 12% that was set beforehand, as do its trends. It had no case like this one, so this counts as unchecked.", "On 14 measured vertical detachment energies (two thirds of them of metal halides' closed-shell anions), ωB97M-V is off by a mean of 0.13 eV (2.7%), but that is too few to judge. It gave no value for 1 more. Its mean signed error is -2.0%, and its largest is 0.22 eV. Its differences between related molecules are 17% off, and 5 of the 5 that are clearly not zero have the right sign. The other methods' mean errors are PBE0-D3(BJ) 11.1% on 14, r²SCAN-D4 15.0% on 14, B2GP-PLYP-D3(BJ) 5.4% on 14, CCSD(T) 1.2% on 14.", "On 16 measured thresholds of dissociative ionisation (of halomethanes, three hydrides and three carbonyls), ωB97M-V is off by a mean of 0.25 eV (2.1%), which passes the limit of 3% that was set beforehand, as do its trends. It had no case like this one, so this counts as unchecked.", "Vertical affinities and the other thresholds have no check of their own."], "check_of_the_search": "120 of these molecules, of up to 25 atoms, were drawn at random and calculated again from other starts, with twice the search. Of 63 main-group ones, 59 kept their ionisation energies and adiabatic affinity within 0.05 eV (about 0.5% of an ionisation energy), and in 1 a value changed by over 0.2 eV or only one search found the ion. Of 57 with a transition metal, 54 kept their ionisation energies and adiabatic affinity within 0.05 eV (about 0.5% of an ionisation energy), and in none a value changed by over 0.2 eV or only one search found the ion.", "check_in_a_second_code": "Psi4 1.11 repeated ωB97M-V's single points for 56 small molecules drawn at random, from its own first guess and with no search for the electronic state. Of 99 adiabatic ionisation energies and affinities, 88 agree within 0.02 eV (about 0.2% of an ionisation energy, or 1% of an affinity), and 9 differ by over 0.1 eV. In 8 of those Psi4's total energies are the higher, as they would be if it stopped in a higher state. The median difference is 0.3 meV. ", "doubts": ["Some of these results are doubtful; see the notes after them."], "ionisation": {"vertical_ionisation_energy": {"eV": {"ωB97M-V": 6.89, "PBE0-D3(BJ)": 6.66, "r²SCAN-D4": 6.67, "B2GP-PLYP-D3(BJ)": 6.67, "CCSD(T)": 6.82}, "agreement": "They agree on its sign, and span 0.23 eV (3% of ωB97M-V's).", "of_which_eV": {"spin–orbit": 0.08}}, "adiabatic_ionisation_energy": {"eV": {"ωB97M-V": 6.73, "PBE0-D3(BJ)": 6.49, "r²SCAN-D4": 6.5, "B2GP-PLYP-D3(BJ)": 6.51, "CCSD(T)": 6.69}, "agreement": "They agree on its sign, and span 0.24 eV (4% of ωB97M-V's).", "of_which_eV": {"zero-point": 0.01, "spin–orbit": 0.07}}, "the_ion's_relaxation_from_the_neutral's_structure_in_ωB97M-V_eV": -0.17, "the_orbital_that_is_emptied_in_ωB97M-V": {"percent_on": {"Ta 6s": 52, "Ta 5d": 43}, "rms_radius_Å": 1.7, "without_that_electron_it_is_a": "triplet"}}, "attachment": {"vertical_electron_affinity": {"eV": {"ωB97M-V": 0.55, "PBE0-D3(BJ)": 0.57, "r²SCAN-D4": 0.41, "B2GP-PLYP-D3(BJ)": 0.56, "CCSD(T)": 0.62}, "agreement": "They agree on its sign, and span 0.21 eV (38% of ωB97M-V's).", "of_which_eV": {"spin–orbit": -0.17}}, "adiabatic_electron_affinity": {"eV": {"ωB97M-V": 0.71, "PBE0-D3(BJ)": 0.63, "r²SCAN-D4": 0.45, "B2GP-PLYP-D3(BJ)": 0.71, "CCSD(T)": 0.77}, "agreement": "They agree on its sign, and span 0.32 eV (45% of ωB97M-V's).", "of_which_eV": {"zero-point": 0.03, "spin–orbit": -0.17}}, "anion's_vertical_detachment_energy": {"eV": {"ωB97M-V": 1.21, "PBE0-D3(BJ)": 0.9, "r²SCAN-D4": 0.79, "B2GP-PLYP-D3(BJ)": 1.08, "CCSD(T)": 1.17}, "agreement": "They agree on its sign, and span 0.42 eV (35% of ωB97M-V's).", "of_which_eV": {"spin–orbit": 0.05}}, "the_ion's_relaxation_from_the_neutral's_structure_in_ωB97M-V_eV": -0.12, "the_extra_electron's_orbital_in_the_relaxed_anion_in_ωB97M-V": {"percent_on": {"Ta 6s": 62, "Ta 5d": 29, "beyond the free atoms' filled and partly filled shells": 7}, "rms_radius_Å": 2.3, "without_that_electron_it_is_a": "quartet"}}, "breaking": {"a_threshold_is": "The least energy that an electron has to bring, for two parts at rest in their lowest forms. An ion can appear later than that, since no barrier or rate of breaking is calculated, and attachment happens only at the molecule's resonances, which aren't calculated either. A negative threshold means that the step gives out energy. To break a bond into neutrals or an ion pair, an electron usually has to excite the molecule first, which can take several eV more than the energy given. Only the breaks that are listed were calculated, and another, such as one within a ligand or the loss of H2 or HX, may need less.", "breaks": [{"parts": [{"species": "Ta(NMe2)", "name": "(dimethylamido)tantalum", "spins": {"Ta(NMe2)": "triplet", "Ta(NMe2)⁺": "quartet", "Ta(NMe2)⁻": "quartet"}, "in_ωB97M-V_eV": {"adiabatic ionisation energy": 6.66, "adiabatic electron affinity": 0.16}}, {"species": "Cl", "name": "chlorine atom", "spins": {"Cl": "doublet", "Cl⁺": "triplet", "Cl⁻": "singlet"}, "in_ωB97M-V_eV": {"adiabatic ionisation energy": 12.99, "adiabatic electron affinity": 3.59}}], "thresholds": [{"bond dissociation energy at 0 K": "TaCl(NMe2) → Ta(NMe2) + Cl", "eV": {"ωB97M-V": 5.06, "PBE0-D3(BJ)": 5.06, "r²SCAN-D4": 5.18, "B2GP-PLYP-D3(BJ)": 5.05, "CCSD(T)": 5.01}, "agreement": "They agree on its sign, and span 0.17 eV (3% of ωB97M-V's).", "of_which_eV": {"zero-point": -0.03, "spin–orbit": -0.11}}, {"dissociative ionisation": "e⁻ + TaCl(NMe2) → Ta(NMe2)⁺ + Cl + 2 e⁻", "eV": {"ωB97M-V": 11.72, "PBE0-D3(BJ)": 11.41, "r²SCAN-D4": 11.55, "B2GP-PLYP-D3(BJ)": 11.55, "CCSD(T)": 11.65}, "agreement": "They agree on its sign, and span 0.31 eV (3% of ωB97M-V's).", "of_which_eV": {"zero-point": -0.02, "spin–orbit": 0.13}, "dissociation_energy_of_TaCl(NMe2)⁺_into_these_in_ωB97M-V_eV": 5.0}, {"dissociative ionisation": "e⁻ + TaCl(NMe2) → Ta(NMe2) + Cl⁺ + 2 e⁻", "eV": {"ωB97M-V": 18.05, "PBE0-D3(BJ)": 18.03, "r²SCAN-D4": 18.21, "B2GP-PLYP-D3(BJ)": 17.93, "CCSD(T)": 17.91}, "agreement": "They agree on its sign, and span 0.30 eV (2% of ωB97M-V's).", "of_which_eV": {"zero-point": -0.03, "spin–orbit": -0.09}, "dissociation_energy_of_TaCl(NMe2)⁺_into_these_in_ωB97M-V_eV": 11.32}, {"dissociative attachment": "e⁻ + TaCl(NMe2) → Ta(NMe2)⁻ + Cl", "eV": {"ωB97M-V": 4.9, "PBE0-D3(BJ)": 4.8, "r²SCAN-D4": 4.97, "B2GP-PLYP-D3(BJ)": 4.97, "CCSD(T)": 4.75}, "agreement": "They agree on its sign, and span 0.22 eV (4% of ωB97M-V's).", "of_which_eV": {"zero-point": -0.07, "spin–orbit": 0.13}, "dissociation_energy_of_TaCl(NMe2)⁻_into_these_in_ωB97M-V_eV": 5.61}, {"dissociative attachment": "e⁻ + TaCl(NMe2) → Ta(NMe2) + Cl⁻", "eV": {"ωB97M-V": 1.47, "PBE0-D3(BJ)": 1.54, "r²SCAN-D4": 1.61, "B2GP-PLYP-D3(BJ)": 1.54, "CCSD(T)": 1.49}, "agreement": "They agree on its sign, and span 0.14 eV (10% of ωB97M-V's).", "of_which_eV": {"zero-point": -0.03, "spin–orbit": -0.07}, "dissociation_energy_of_TaCl(NMe2)⁻_into_these_in_ωB97M-V_eV": 2.18}, {"ion pair": "e⁻ + TaCl(NMe2) → Ta(NMe2)⁺ + Cl⁻ + e⁻", "eV": {"ωB97M-V": 8.14, "PBE0-D3(BJ)": 7.89, "r²SCAN-D4": 7.98, "B2GP-PLYP-D3(BJ)": 8.04, "CCSD(T)": 8.13}, "agreement": "They agree on its sign, and span 0.25 eV (3% of ωB97M-V's).", "of_which_eV": {"zero-point": -0.02, "spin–orbit": 0.17}}]}, {"parts": [{"species": "TaCl", "name": "tantalum monochloride", "spins": {"TaCl": "triplet", "TaCl⁺": "quartet", "TaCl⁻": "quartet"}, "in_ωB97M-V_eV": {"adiabatic ionisation energy": 7.61, "adiabatic electron affinity": 1.12}}, {"species": "NMe2", "name": "dimethylaminyl radical", "spins": {"NMe2": "doublet", "NMe2⁺": "singlet", "NMe2⁻": "singlet"}, "in_ωB97M-V_eV": {"adiabatic ionisation energy, to NMe2⁺ (rearranged)": 5.76, "adiabatic electron affinity": 0.47}, "notes": ["NMe2⁺ has 1 stretched or broken C–H bond (1.97 Å) and 1 new N–H contact at a bonding distance (1.02 Å).", "In the search's def2-SVP, the lowest form with the neutral's bonds is a triplet 3.2 eV higher, which may not be a minimum."]}], "thresholds": [{"bond dissociation energy at 0 K": "TaCl(NMe2) → TaCl + NMe2", "eV": {"ωB97M-V": 4.18, "PBE0-D3(BJ)": 4.3, "r²SCAN-D4": 4.44, "B2GP-PLYP-D3(BJ)": 4.4, "CCSD(T)": 4.29}, "agreement": "They agree on its sign, and span 0.26 eV (6% of ωB97M-V's).", "of_which_eV": {"zero-point": -0.11, "spin–orbit": -0.16}}, {"dissociative ionisation": "e⁻ + TaCl(NMe2) → TaCl⁺ + NMe2 + 2 e⁻", "eV": {"ωB97M-V": 11.79, "PBE0-D3(BJ)": 11.57, "r²SCAN-D4": 11.61, "B2GP-PLYP-D3(BJ)": 11.82, "CCSD(T)": 11.84}, "agreement": "They agree on its sign, and span 0.27 eV (2% of ωB97M-V's).", "of_which_eV": {"zero-point": -0.11, "spin–orbit": 0.19}, "dissociation_energy_of_TaCl(NMe2)⁺_into_these_in_ωB97M-V_eV": 5.07}, {"dissociative ionisation": "e⁻ + TaCl(NMe2) → TaCl + NMe2⁺ (rearranged) + 2 e⁻", "eV": {"ωB97M-V": 9.94, "PBE0-D3(BJ)": 10.19, "r²SCAN-D4": 10.43, "B2GP-PLYP-D3(BJ)": 10.13, "CCSD(T)": 10.03}, "agreement": "They agree on its sign, and span 0.49 eV (5% of ωB97M-V's).", "of_which_eV": {"zero-point": 0.04, "spin–orbit": -0.16}, "dissociation_energy_of_TaCl(NMe2)⁺_into_these_in_ωB97M-V_eV": 3.21}, {"dissociative attachment": "e⁻ + TaCl(NMe2) → TaCl⁻ + NMe2", "eV": {"ωB97M-V": 3.06, "PBE0-D3(BJ)": 3.08, "r²SCAN-D4": 3.18, "B2GP-PLYP-D3(BJ)": 3.24, "CCSD(T)": 3.14}, "agreement": "They agree on its sign, and span 0.18 eV (6% of ωB97M-V's).", "of_which_eV": {"zero-point": -0.12, "spin–orbit": -0.12}, "dissociation_energy_of_TaCl(NMe2)⁻_into_these_in_ωB97M-V_eV": 3.77}, {"dissociative attachment": "e⁻ + TaCl(NMe2) → TaCl + NMe2⁻", "eV": {"ωB97M-V": 3.72, "PBE0-D3(BJ)": 3.9, "r²SCAN-D4": 4.04, "B2GP-PLYP-D3(BJ)": 3.94, "CCSD(T)": 3.78}, "agreement": "They agree on its sign, and span 0.32 eV (9% of ωB97M-V's).", "of_which_eV": {"zero-point": -0.19, "spin–orbit": -0.16}, "dissociation_energy_of_TaCl(NMe2)⁻_into_these_in_ωB97M-V_eV": 4.42}, {"ion pair": "e⁻ + TaCl(NMe2) → TaCl⁻ + NMe2⁺ (rearranged) + e⁻", "eV": {"ωB97M-V": 8.82, "PBE0-D3(BJ)": 8.97, "r²SCAN-D4": 9.17, "B2GP-PLYP-D3(BJ)": 8.97, "CCSD(T)": 8.88}, "agreement": "They agree on its sign, and span 0.35 eV (4% of ωB97M-V's).", "of_which_eV": {"zero-point": 0.03, "spin–orbit": -0.12}}]}], "notes": ["In ωB97M-V the lowest dissociative ionisation here is e⁻ + TaCl(NMe2) → TaCl + NMe2⁺ (rearranged) + 2 e⁻, at 9.94 eV. It's the lowest in the other methods too.", "Of the thresholds given, the lowest whose ion keeps its own bonds is e⁻ + TaCl(NMe2) → Ta(NMe2)⁺ + Cl + 2 e⁻, at 11.72 eV.", "In ωB97M-V the lowest dissociative attachment here is e⁻ + TaCl(NMe2) → Ta(NMe2) + Cl⁻, at 1.47 eV. It's the lowest in the other methods too."]}, "structures": [{"species": "TaCl(NMe2)", "spin": "doublet", "⟨S²⟩_in_ωB97M-V": 0.94, "spins_relaxed": ["doublet", "quartet"], "electronic_energies_of_other_low_spins_over_this_one_eV": {"quartet": {"ωB97M-V": 0.17, "PBE0-D3(BJ)": -0.08, "r²SCAN-D4": -0.02, "B2GP-PLYP-D3(BJ)": 0.04}}, "starts_relaxed": {"by the learned potential": 50, "by DFT": 2}, "in_ωB97X-D3(BJ)": {"parts": [{"part": "Ta", "count": 1, "Hirshfeld_charge_e": 0.25, "Hirshfeld_spin": 0.96}, {"part": "Cl", "count": 1, "distances_Å": {"Ta–Cl": 2.285}, "Hirshfeld_charge_e": -0.2, "Hirshfeld_spin": 0.01}, {"part": "NMe2", "count": 1, "distances_Å": {"Ta–N": 1.928}, "Hirshfeld_charge_e": -0.05, "Hirshfeld_spin": 0.02}], "angles_degrees": {"Cl–Ta–N": [141]}, "zero_point_energy_eV": 2.255, "atoms_Å": "Ta 0.000 0.000 0.000; Cl -1.814 1.383 -0.144; C 0.909 -1.560 2.626; N 0.951 -1.114 1.254; C 2.064 -1.637 0.468; H 1.819 -1.264 3.162; H 0.049 -1.112 3.125; H 0.818 -2.652 2.681; H 2.025 -1.243 -0.570; H 2.026 -2.728 0.379; H 3.031 -1.328 0.878"}}, {"species": "TaCl(NMe2)⁺", "spin": "triplet", "⟨S²⟩_in_ωB97M-V": 2.01, "spins_relaxed": ["singlet", "triplet"], "electronic_energies_of_other_low_spins_over_this_one_eV": {"singlet": {"ωB97M-V": -0.01, "PBE0-D3(BJ)": 0.09, "r²SCAN-D4": 0.09, "B2GP-PLYP-D3(BJ)": 0.07, "note": "This is a mixture of spins (⟨S²⟩ is 0.80 in ωB97M-V), so the pure singlet's gap may differ much."}}, "starts_relaxed": {"by the learned potential": 40, "by DFT": 4}, "in_ωB97X-D3(BJ)": {"parts": [{"part": "Ta", "count": 1, "Hirshfeld_charge_e": 0.8, "Hirshfeld_spin": 1.9}, {"part": "Cl", "count": 1, "distances_Å": {"Ta–Cl": 2.236}, "Hirshfeld_charge_e": -0.05, "Hirshfeld_spin": 0.05}, {"part": "NMe2", "count": 1, "distances_Å": {"Ta–N": 1.88}, "Hirshfeld_charge_e": 0.25, "Hirshfeld_spin": 0.05}], "angles_degrees": {"Cl–Ta–N": [127]}, "zero_point_energy_eV": 2.265, "atoms_Å": "Ta 0.000 0.000 0.000; Cl -1.856 1.218 0.270; C 0.688 -1.506 2.680; N 0.827 -1.085 1.293; C 1.961 -1.625 0.536; H 1.575 -1.213 3.247; H -0.191 -1.032 3.115; H 0.575 -2.592 2.728; H 1.952 -1.229 -0.512; H 1.904 -2.712 0.444; H 2.916 -1.317 0.964"}}, {"species": "TaCl(NMe2)⁻", "spin": "triplet", "⟨S²⟩_in_ωB97M-V": 2.03, "spins_relaxed": ["singlet", "triplet", "quintet"], "electronic_energies_of_other_low_spins_over_this_one_eV": {"singlet": {"ωB97M-V": 0.32, "PBE0-D3(BJ)": 0.22, "r²SCAN-D4": -0.06, "B2GP-PLYP-D3(BJ)": 0.2, "note": "This is a mixture of spins (⟨S²⟩ is 1.00 in ωB97M-V), so the pure singlet's gap may differ much. It's probably about twice as large."}}, "starts_relaxed": {"by the learned potential": 60, "by DFT": 6}, "in_ωB97X-D3(BJ)": {"parts": [{"part": "Ta", "count": 1, "Hirshfeld_charge_e": -0.26, "Hirshfeld_spin": 1.96}, {"part": "Cl", "count": 1, "distances_Å": {"Ta–Cl": 2.382}, "Hirshfeld_charge_e": -0.37, "Hirshfeld_spin": 0.02}, {"part": "NMe2", "count": 1, "distances_Å": {"Ta–N": 2.022}, "Hirshfeld_charge_e": -0.38, "Hirshfeld_spin": 0.02}], "angles_degrees": {"Cl–Ta–N": [159]}, "zero_point_energy_eV": 2.226, "atoms_Å": "Ta 0.000 0.000 0.000; Cl -1.551 0.761 -1.640; C 2.550 1.067 1.511; N 1.583 0.032 1.258; C 1.843 -1.151 2.057; H 2.541 1.385 2.569; H 3.577 0.733 1.281; H 2.331 1.941 0.892; H 1.800 -0.930 3.137; H 2.837 -1.577 1.839; H 1.098 -1.927 1.848"}}], "notes_on_the_results": {"doubts": ["The methods disagree on the spin of TaCl(NMe2): the quartet is lower in PBE0-D3(BJ) and r²SCAN-D4, by up to 0.08 eV. The relaxed TaCl(NMe2) is taken as the doublet in every method.", "In ωB97M-V, TaCl(NMe2) is a mixture of spins (⟨S²⟩ is 0.94, against 0.75 for a pure doublet), and no energy is corrected for that.", "The singlet of TaCl(NMe2)⁺ lies too close to its triplet to be sure of its spin.", "The methods disagree on the spin of TaCl(NMe2)⁻: the singlet is lower in r²SCAN-D4, by up to 0.06 eV. The relaxed TaCl(NMe2)⁻ is taken as the triplet in every method.", "In the reference determinant of B2GP-PLYP-D3(BJ), Ta(NMe2) is a mixture of spins (⟨S²⟩ is 2.19, against 2.00 for a pure triplet), which makes B2GP-PLYP-D3(BJ) less sure.", "The doublet of Ta(NMe2)⁺ lies too close to its quartet to be sure of its spin.", "The methods disagree on the spin of TaCl: the quintet is lower in PBE0-D3(BJ) and r²SCAN-D4, by up to 0.22 eV. The relaxed TaCl is taken as the triplet in every method.", "In the reference determinant of B2GP-PLYP-D3(BJ), TaCl is a mixture of spins (⟨S²⟩ is 2.36, against 2.00 for a pure triplet), which makes B2GP-PLYP-D3(BJ) less sure.", "In the reference determinant of B2GP-PLYP-D3(BJ), TaCl(NMe2)⁻ at the neutral's structure is a mixture of spins (⟨S²⟩ is 2.19, against 2.00 for a pure triplet), which makes B2GP-PLYP-D3(BJ) less sure."]}, "run_times": ["search over shapes, conformers and spins, with the learned potential OrbMol-v2 (11 atoms): 48 s on 4 vCPUs (AMD EPYC).", "ωB97X-D3(BJ) relaxations of a neutral species, with its vibrations, and its single points in four functionals and with spin–orbit coupling, and its ions at that structure, its Hartree–Fock orbitals and its dipole in small fields, in PySCF (11 atoms): 2,441 s on 8 vCPUs (AMD EPYC).", "CCSD(T) in a quadruple-zeta basis, in PySCF, 6 runs (11 atoms): 1,216 to 3,179 s each on 16 vCPUs (AMD EPYC, Intel Xeon).", "search over the ions' shapes, conformers and spins, with the learned potential OrbMol-v2, 3 runs (9 to 11 atoms): 31 to 78 s each on 4 vCPUs (AMD EPYC).", "ωB97X-D3(BJ) relaxations of a cation, with its vibrations, and its single points in four functionals and with spin–orbit coupling, in PySCF (11 atoms): 1,277 s on 8 vCPUs (AMD EPYC).", "ωB97X-D3(BJ) relaxations of an anion, with its vibrations, and its single points in four functionals and with spin–orbit coupling, in PySCF (11 atoms): 1,679 s on 8 vCPUs (AMD EPYC).", "ωB97X-D3(BJ) relaxations of a neutral species, with its vibrations, and its single points in four functionals and with spin–orbit coupling, and its ions at that structure, its Hartree–Fock orbitals and its dipole in small fields, in PySCF, 4 runs (1 to 10 atoms): 20 to 2,216 s each on 4 vCPUs (AMD EPYC).", "CCSD(T) in a quadruple-zeta basis, in PySCF, 6 runs (10 atoms): 832 to 1,419 s each on 8 vCPUs (AMD EPYC).", "ωB97X-D3(BJ) relaxations of a cation, with its vibrations, and its single points in four functionals and with spin–orbit coupling, in PySCF, 4 runs (1 to 10 atoms): 14 to 1,199 s each on 4 vCPUs (AMD EPYC, Intel Xeon).", "ωB97X-D3(BJ) relaxations of an anion, with its vibrations, and its single points in four functionals and with spin–orbit coupling, in PySCF, 4 runs (1 to 10 atoms): 13 to 1,704 s each on 4 vCPUs (AMD EPYC).", "CCSD(T) in a quadruple-zeta basis, in PySCF, 9 runs (1 to 9 atoms): 6 to 327 s each on 4 vCPUs (AMD EPYC, Intel Xeon)."]}